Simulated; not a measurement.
{"fragment": "BN", "formula": "BN", "face": "tetragonal MoSi₂(112)", "about": "Part of a survey of atoms and small clusters of C, B, Si and P, some with N or O, which a precursor or co-reactant might leave in the thermal atomic layer deposition of MoSi2 on itself. The slab was cut from the crystal at rev-vdW-DF2's lattice (a = 3.215, c = 7.867 Å), and is 8.3 Å thick, with its lowest 57% of atoms held and Si outermost. In rev-vdW-DF2 it had the lowest surface energy of 19 endings of 9 low-index faces that aren't polar, each in its smallest cell, at chemical potentials midway between those of the film's equilibria with its two neighbouring solids. In rev-vdW-DF2's tests of this slab with Cl, CO and an adatom, a finer k-mesh than the energies' moved an energy of adsorption by up to 0.02 eV (1.8%), a wider cell (where the site was the same) by 0.03 eV (2.3%), and more held layers by 0.09 eV (7.4%), where the percentages are of those energies' mean size. Its outer atoms shift off their symmetric places, in patterns that lie within 0.02 eV a cell of one another. The film is taken to be this form of the crystal, though it may grow in another, or be amorphous.", "method": "Plane-wave PAW DFT. rev-vdW-DF2 made the structures and vibrations, from starts that learned potentials proposed, and r²SCAN+rVV10, optB88-vdW and RPBE are single points on those structures. optB88-vdW is close kin to rev-vdW-DF2, so their agreement shows little, and RPBE has no dispersion, so it binds large fragments too weakly. A star marks what is adsorbed. Each fragment is alone in its cell on a clean face, where a film that grows is crowded and rough. Energies are electronic, with no zero-point energy unless they say so. The slab is Mo24Si60, with its lowest 48 atoms held, in a cell of 1.24 nm² by 22.5 Å, with a dipole correction. Its k-mesh is 2×2 shifted for structures and 3×3 for energies, which are extrapolated from a Gaussian smearing of 0.2 eV. Each energy had a search for lower electronic states. rev-vdW-DF2's also tested for a magnet, and the other methods have spin only where it found one. Free molecules and solids were relaxed in rev-vdW-DF2 too, in cells and meshes of their own, and each method has one cutoff for them and the slab. Atoms count as bonded within 1.22 times the sum of their covalent radii plus 0.1 Å, and hollows of different stacking aren't told apart. Wavenumbers are with the slab held still, so by the reduced mass the stretch of a bond to one of its atoms is too low, by up to about half where that atom is much the lighter.", "search": "The learned potential PET-MAD relaxed 40 starts, which were made by docking it at random sites. It then tried 16 changes to the lowest. Another learned potential relaxed 48 more starts. DFT relaxed 5 of the proposed structures.", "known_errors": ["Against 9 binding energies of H, O and small molecules on Ru, Rh and Ir, derived from measurements, the mean absolute error was 0.33 eV (29% of the mean size) in rev-vdW-DF2, 0.49 (43%) in r²SCAN+rVV10, 0.33 (29%) in optB88-vdW and 0.29 (25%) in RPBE. In rev-vdW-DF2, all of them were too strong. RPBE's error is mostly that of NH₃ and two alkanes, which it binds too weakly or not at all. In rev-vdW-DF2, 7 differences between them of over 0.2 eV (0.61 on average) were 25% off, and 100% had the right sign. So rev-vdW-DF2 missed our pass mark (0.2 eV and 25%, with differences under 50% off and 85% right in sign). Trends between faces are barely tested. No measured case had a halogen, a precursor or a large ligand, or was on Mo or a compound.", "No measured case had B, Si, P, a bare cluster or a C–C scission, and the error in an energy of formation grows with each atom.", "A random 75 early fragments were searched again, about three times as hard and from another seed. In rev-vdW-DF2 that found a state over 0.1 eV lower (3% of a mean formation energy) in 6 of them, by at most 0.8 eV. The larger ones among them had had about 50 to 65 starts on PET-MAD, where later ones have 112."], "formation_energy_eV": {"reaction": "BH3(g) + NH3(g) → BN* + 3 H2(g)", "rev-vdW-DF2": -0.55, "r²SCAN+rVV10": -0.42, "optB88-vdW": -0.54, "RPBE": 0.0, "range": "0.55 eV, 146% of their mean size (0.13 eV without RPBE)", "signs": "too near zero to tell"}, "in_rev-vdW-DF2": {"bonded": "B to 1 Mo and 2 Si; N to 1 Mo and 1 Si", "bonds_to_the_slab_Å": {"B1–Si(s)": [2.06, 2.06], "B1–Mo(s)": [2.31], "N2–Si(s)": [1.72], "N2–Mo(s)": [2.32]}, "own_bonds_Å": {"B1–N2": 1.4}, "bader_charge_e": -1.74, "bader_charges_e": {"B1": 0.2, "N2": -1.94}, "work_function_eV": {"clean": 4.58, "with_it": 4.77}, "d_band_centre_of_the_bonded_atoms_when_clean_eV": -0.28, "largest_move_of_a_slab_atom_Å": 0.49, "wavenumbers_cm-1": "251 343 412 501 593 1162", "poses_and_their_eV_above_it_on_the_structures_mesh": [["B to 1 Mo and 2 Si; N to 1 Mo and 1 Si", 0.0], ["B to 1 Mo and 3 Si; N to 2 Si", 0.06], ["B to 1 Mo and 1 Si; N to 1 Mo and 1 Si", 0.09], ["B to 1 Mo and 3 Si; N to 2 Si", 0.1], ["B to 1 Mo and 3 Si; N to 1 Mo and 1 Si", 0.27]], "structure_Å": "B1 0.00 0.00 0.84; N2 -1.27 -0.57 0.98; Mo(s) -1.04 0.17 -1.21; Si(s) 1.46 -0.80 -0.37; Si(s) 0.46 1.92 0.25; Si(s) -2.19 -1.69 0.07"}, "run_times": ["a search for a fragment's poses with the learned potential PET-MAD (86 atoms): 140 s on 16 vCPUs (AMD EPYC).", "relaxations with a learned potential, and not DFT (86 atoms): 7 s on one shared H100.", "rev-vdW-DF2 relaxation of a slab, 6 runs (84 to 86 atoms): 23 to 284 s each on 16 vCPUs (AMD EPYC, Intel Xeon).", "rev-vdW-DF2 single point on a slab, with a search for lower electronic states, 4 runs (84 to 86 atoms): 14 to 164 s each on 16 vCPUs (AMD EPYC).", "r²SCAN+rVV10 single point on a slab, with a search for lower electronic states, 2 runs (84 to 86 atoms): 67 to 272 s each on 16 vCPUs (AMD EPYC, Intel Xeon).", "optB88-vdW single point on a slab, with a search for lower electronic states, 2 runs (84 to 86 atoms): 36 to 77 s each on 16 vCPUs (AMD EPYC, Intel Xeon).", "RPBE single point on a slab, with a search for lower electronic states, 2 runs (84 to 86 atoms): 15 to 72 s each on 16 vCPUs (AMD EPYC, Intel Xeon).", "rev-vdW-DF2 force constants of an adsorbate by finite differences in the DFT code (86 atoms): 194 s on 16 vCPUs (Intel Xeon)."]}